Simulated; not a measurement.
{"material": "TaB on GaN(10-10)", "family": "contacts to nitride semiconductors", "design": {"semiconductor": "GaN", "face": "(10-10)", "contact": "TaB"}, "name": "TaB on GaN(10-10)", "semiconductor": "GaN", "semiconductor_face": "(10-10)", "contact": "TaB", "contact_structure": "relaxed from COD 2310099", "contact_space_group": "Cmcm", "spin": "none, so any magnetic order is left out", "terminating_element": null, "segregated_element": null, "method": "Periodic cells of alternating semiconductor and contact, each with two interfaces and its own orientation of the contact, which takes the strain. The learned potential PET-MAD chose each cell's endings and arrangement. Our DFT code then relaxed all but the semiconductor's middle in r²SCAN (PAW, 480 eV). A barrier joins r²SCAN's Fermi level to the bulk's HSE06 band edges through the electrostatic potential in that middle, with spin–orbit coupling in the valence edge. It and the interface energy are means of the cell's two interfaces. The interface energy is against the bulk semiconductor and the strained contact, whose strain energy is the learned potential's, at the chemical potentials given, which are in the middle of any range that is left free, and against the pure element for any added atoms. That with no reservoir has each cell at the potentials that favour it least, of those that the two crystals allow. A relaxation has settled once its forces are under 0.12 eV/Å and the next step promises under 0.03 eV, or once they are under 0.35 eV/Å and two steps have gained under 0.03 eV.", "check_against_measurements": {"summary": "This method failed its comparison with measurements on such contacts. Against published electron barriers of 13 contacts on GaN and AlN, it was 1.16 eV off (root mean square), though studies of n-type and p-type layers differ by more than that among themselves. Within one study, the difference between two contacts was 1.00 eV off, which is worse than the 0.42 eV of predicting none. AlGaN₂, BN, most compounds and interface energies are unchecked. That comparison came before the search was made to favour stoichiometric faces, and a rerun of most of its cases was still worse than predicting none. The calculated gaps of GaN and AlN are 3.15 and 5.61 eV, against a measured 3.43 (Liu et al., MRS Proceedings) and 6.02 (Physical Review B 82, 075208, 2010). So these values are this method's, and aren't known to be a real contact's.", "properties": {}}, "notes": ["every interface is clean and at 0 K; the search lets the outer 3 to 4 Å of each crystal mix, which for a reactive metal can take up most or all of the contact, as that may be only 11 Å thick", "the search is short and can miss the lowest arrangement, and the barriers have no image lowering or band bending", "the k-mesh is shifted to leave out the zone's centre, so states at a band's very edge aren't sampled; a negative barrier means that the Fermi level lies in the band, and its size is rough", "VASP supplied the band edges' small steps from the k-mesh to the true extrema, and the spin–orbit shift", "in choosing the cells, any more or less N than a stoichiometric face has was priced at whichever end of the semiconductor's range of chemical potentials favours it least"], "electron_barrier_eV": 0.97, "hole_barrier_eV": 2.18, "hse06_band_gap_eV": 3.15, "interface_energy_J_per_m2": 2.0, "interface_energy_with_no_reservoir_J_per_m2": 2.66, "values_are": "means over the cells", "cells_without_a_result": 0, "barrier_standard_error_eV": 0.19, "barrier_standard_error_is": "from the 0.27 eV by which such a contact's cells usually scatter", "chemical_potentials_against_the_elements_eV": {"Ga": -0.65, "N": -0.65, "Ta": -0.88, "B": -0.88}, "cells": [{"contact_face": "(021)", "contact_strains_percent": [-2.7, -3.2], "area_angstrom2": 66.2, "formula": "B40Ga71N73Ta48", "electron_barrier_eV": 1.02, "hole_barrier_eV": 2.14, "interface_energy_J_per_m2": 1.8, "k_mesh": [4, 4, 1], "largest_force_eV_per_angstrom": 0.079, "relaxation_settled": true, "thickest_mixed_layer_angstrom": 0.0, "contact_atoms": 88, "contact_atoms_over_3.6_angstrom_from_the_semiconductors": 56, "structure_from_the_learned_potential": {"lattice_angstrom": [[6.377, 0.0, 0.0], [0.0, 10.388, 0.0], [2.396, 1.67, 40.048]], "species": ["Ta", "Ta", "Ta", "Ta", "Ta", "Ta", "Ta", "Ta", "B", "B", "B", "B", "B", "B", "B", "B", "Ta", "Ta", "Ta", "Ta", "Ta", "Ta", "Ta", "Ta", "N", "N", "N", "N", "Ga", "Ga", "Ga", "Ga", "Ga", "Ga", "Ga", "Ga", "N", "N", "N", "N", "N", "N", "N", "N", "Ga", "Ga", "Ga", "Ga", "Ga", "Ga", "Ga", "Ga", "N", "N", "N", "N", "N", "N", "N", "N", "Ga", "Ga", "Ga", "Ga", "Ga", "N", "Ga", "N", "Ga", "N", "Ga", "N", "Ga", "N", "Ga", "N", "Ga", "N", "Ga", "N", "Ga", "N", "Ga", "N", "Ga", "N", "Ga", "N", "Ga", "N", "Ga", "N", "Ga", "N", "Ga", "N", "Ga", "N", "Ga", "N", "Ga", "N", "Ga", "N", "Ga", "N", "Ga", "N", "Ga", "N", "Ga", "N", "Ga", "N", "Ga", "N", "Ga", "N", "Ga", "N", "Ga", "N", "Ga", "N", "Ga", "N", "Ga", "N", "Ga", "Ga", "Ga", "Ga", "N", "N", "N", "N", "N", "N", "N", "Ga", "Ga", "Ga", "Ga", "N", "Ga", "Ga", "Ga", "N", "N", "N", "N", "Ga", "N", "N", "Ga", "Ga", "N", "N", "Ga", "Ga", "Ga", "Ga", "Ga", "N", "N", "N", "N", "N", "Ta", "Ta", "Ta", "Ta", "Ta", "Ta", "Ta", "Ta", "B", "B", "B", "B", "B", "B", "B", "B", "Ta", "Ta", "Ta", "Ta", "Ta", "Ta", "Ta", "Ta", "B", "B", "B", "B", "B", "B", "B", "B", "Ta", "Ta", "Ta", "Ta", "Ta", "Ta", "Ta", "Ta", "B", "B", "B", "B", "B", "B", "B", "B", "Ta", "Ta", "Ta", "Ta", "Ta", "Ta", "Ta", "Ta", "B", "B", "B", "B", "B", "B", "B", "B"], "cartesian_positions_angstrom": [[5.6, 7.292, -16.31], [2.412, 7.292, -16.31], [0.772, 2.099, -16.311], [3.96, 2.099, -16.311], [3.972, 9.619, -16.076], [0.783, 9.619, -16.076], [2.403, 4.425, -16.076], [5.591, 4.425, -16.076], [0.835, 5.905, -15.214], [4.023, 5.905, -15.214], [5.539, 0.711, -15.214], [2.351, 0.711, -15.214], [0.836, 7.633, -14.663], [4.024, 7.633, -14.663], [5.54, 2.439, -14.664], [2.351, 2.439, -14.664], [5.616, 9.098, -13.686], [3.949, 3.904, -13.686], [2.428, 9.098, -13.686], [0.761, 3.904, -13.686], [3.896, 1.049, -13.443], [0.707, 1.049, -13.443], [5.67, 6.242, -13.441], [2.482, 6.242, -13.441], [0.96, 5.726, -12.084], [4.148, 5.726, -12.084], [5.414, 0.534, -12.081], [2.225, 0.534, -12.081], [2.226, 2.696, -11.824], [5.415, 2.696, -11.824], [4.156, 7.894, -11.824], [0.967, 7.894, -11.824], [4.64, 5.183, -10.202], [1.452, 5.183, -10.202], [4.923, 10.378, -10.199], [1.735, 10.378, -10.199], [4.945, 3.236, -10.031], [1.756, 3.236, -10.031], [1.432, 8.431, -10.031], [4.62, 8.431, -10.031], [6.241, 5.822, -9.253], [3.052, 5.823, -9.253], [3.323, 0.629, -9.251], [0.135, 0.629, -9.251], [0.15, 2.575, -9.127], [6.227, 7.769, -9.128], [3.038, 7.769, -9.128], [3.338, 2.575, -9.127], [6.331, 5.187, -7.375], [3.143, 5.187, -7.375], [3.233, 10.38, -7.374], [0.045, 10.38, -7.374], [3.137, 8.427, -7.327], [0.051, 3.233, -7.326], [6.326, 8.427, -7.327], [3.239, 3.233, -7.326], [1.553, 5.829, -6.458], [4.741, 5.829, -6.458], [4.823, 0.635, -6.458], [1.634, 0.635, -6.458], [4.739, 7.784, -6.411], [4.827, 2.59, -6.411], [1.55, 7.784, -6.411], [1.638, 2.59, -6.411], [4.787, 0.002, -4.597], [4.776, 8.435, -4.594], [4.779, 5.196, -4.597], [4.789, 3.241, -4.594], [1.599, 0.002, -4.597], [1.587, 8.435, -4.594], [1.59, 5.196, -4.597], [1.6, 3.241, -4.594], [3.188, 7.792, -3.682], [3.188, 5.836, -3.682], [3.188, 2.599, -3.682], [3.188, 0.642, -3.682], [6.377, 7.792, -3.682], [6.377, 5.836, -3.682], [6.377, 2.599, -3.682], [6.377, 0.642, -3.682], [6.377, 0.002, -1.841], [6.377, 8.433, -1.841], [6.377, 5.196, -1.841], [6.377, 3.239, -1.841], [3.188, 0.002, -1.841], [3.188, 8.433, -1.841], [3.188, 5.196, -1.841], [3.188, 3.239, -1.841], [4.783, 7.792, -0.92], [4.783, 5.836, -0.92], [4.783, 2.599, -0.92], [4.783, 0.642, -0.92], [1.594, 7.792, -0.92], [1.594, 5.836, -0.92], [1.594, 2.599, -0.92], [1.594, 0.642, -0.92], [1.594, 0.002, 0.92], [1.594, 8.433, 0.92], [1.594, 5.196, 0.92], [1.594, 3.239, 0.92], [4.783, 0.002, 0.92], [4.783, 8.433, 0.92], [4.783, 5.196, 0.92], [4.783, 3.239, 0.92], [6.377, 7.792, 1.841], [6.377, 5.836, 1.841], [6.377, 2.599, 1.841], [6.377, 0.642, 1.841], [3.188, 7.792, 1.841], [3.188, 5.836, 1.841], [3.188, 2.599, 1.841], [3.188, 0.642, 1.841], [3.188, 0.002, 3.682], [3.188, 8.433, 3.682], [3.188, 5.196, 3.682], [3.188, 3.239, 3.682], [6.377, 0.002, 3.682], [6.377, 8.433, 3.682], [6.377, 5.196, 3.682], [6.377, 3.239, 3.682], [1.593, 7.798, 4.597], [1.593, 5.843, 4.577], [1.592, 2.597, 4.597], [1.585, 0.642, 4.607], [4.785, 7.798, 4.597], [4.783, 5.843, 4.577], [4.786, 2.597, 4.597], [4.791, 0.642, 4.607], [4.791, 5.195, 6.387], [1.587, 5.195, 6.387], [1.565, 10.391, 6.437], [4.813, 10.391, 6.436], [4.795, 3.236, 6.458], [1.583, 3.236, 6.458], [1.59, 8.439, 6.462], [4.788, 8.439, 6.462], [3.189, 0.658, 7.277], [3.189, 5.837, 7.27], [6.377, 5.85, 7.288], [3.19, 7.784, 7.35], [3.189, 2.606, 7.353], [6.378, 2.568, 7.385], [6.378, 7.813, 7.387], [6.377, 0.618, 7.46], [3.188, 10.389, 9.038], [3.189, 5.17, 9.06], [6.378, 5.152, 9.067], [3.189, 3.241, 9.229], [3.19, 8.439, 9.238], [0.001, 3.205, 9.262], [0.002, 8.458, 9.288], [6.378, 10.412, 9.384], [4.784, 5.826, 9.888], [1.593, 5.826, 9.889], [4.784, 7.776, 10.148], [1.598, 7.776, 10.148], [1.715, 0.67, 10.168], [4.662, 0.669, 10.168], [4.767, 2.62, 10.185], [1.613, 2.621, 10.185], [3.193, 0.272, 11.58], [4.796, 5.351, 11.709], [1.595, 5.351, 11.71], [4.783, 3.33, 12.085], [1.6, 3.331, 12.086], [4.795, 7.716, 12.096], [1.588, 7.718, 12.096], [0.001, 0.237, 12.987], [3.19, 6.897, 13.341], [6.378, 6.898, 13.354], [1.553, 1.681, 13.386], [4.828, 1.681, 13.386], [3.192, 4.044, 13.496], [0.002, 4.043, 13.509], [1.579, 9.245, 13.553], [4.804, 9.245, 13.555], [1.597, 5.511, 14.53], [4.782, 5.51, 14.53], [3.19, 0.311, 14.552], [0.002, 0.317, 14.58], [3.191, 2.058, 15.026], [1.604, 7.245, 15.077], [4.776, 7.244, 15.078], [0.002, 2.074, 15.112], [1.603, 3.533, 15.936], [4.777, 3.533, 15.936], [0.002, 8.724, 15.955], [3.19, 8.722, 15.958], [0.002, 5.851, 16.163], [3.19, 5.85, 16.165], [4.774, 0.665, 16.197], [1.607, 0.664, 16.197], [0.001, 2.151, 17.041], [3.19, 2.153, 17.052], [1.597, 7.337, 17.047], [4.784, 7.337, 17.047], [0.002, 3.871, 17.678], [3.19, 3.87, 17.684], [1.597, 9.061, 17.691], [4.785, 9.061, 17.691], [0.002, 0.152, 18.56], [3.19, 0.15, 18.568], [1.596, 5.346, 18.553], [4.785, 5.346, 18.553], [0.004, 7.662, 18.767], [3.192, 7.662, 18.767], [1.596, 2.472, 18.764], [4.784, 2.472, 18.764], [0.002, 3.95, 19.632], [3.19, 3.95, 19.635], [1.597, 9.141, 19.638], [4.786, 9.141, 19.638], [0.004, 5.675, 20.281], [3.192, 5.675, 20.281], [1.595, 0.482, 20.285], [4.785, 0.482, 20.285], [-0.002, 1.961, 21.149], [3.186, 1.961, 21.15], [1.601, 7.153, 21.15], [4.789, 7.153, 21.15], [0.005, 9.472, 21.361], [3.194, 9.472, 21.361], [1.595, 4.278, 21.357], [4.784, 4.278, 21.357], [0.007, 5.755, 22.233], [3.195, 5.755, 22.233], [1.593, 0.562, 22.234], [4.781, 0.562, 22.234], [0.016, 7.477, 22.871], [3.204, 7.477, 22.871], [1.585, 2.284, 22.871], [4.774, 2.284, 22.871]]}, "structure_relaxed_in_r2scan": {"lattice_angstrom": [[6.377, 0.0, 0.0], [0.0, 10.388, 0.0], [2.391, 1.625, 40.054]], "species": ["Ta", "Ta", "Ta", "Ta", "Ta", "Ta", "Ta", "Ta", "B", "B", "B", "B", "B", "B", "B", "B", "Ta", "Ta", "Ta", "Ta", "Ta", "Ta", "Ta", "Ta", "N", "N", "N", "N", "Ga", "Ga", "Ga", "Ga", "Ga", "Ga", "Ga", "Ga", "N", "N", "N", "N", "N", "N", "N", "N", "Ga", "Ga", "Ga", "Ga", "Ga", "Ga", "Ga", "Ga", "N", "N", "N", "N", "N", "N", "N", "N", "Ga", "Ga", "Ga", "Ga", "Ga", "N", "Ga", "N", "Ga", "N", "Ga", "N", "Ga", "N", "Ga", "N", "Ga", "N", "Ga", "N", "Ga", "N", "Ga", "N", "Ga", "N", "Ga", "N", "Ga", "N", "Ga", "N", "Ga", "N", "Ga", "N", "Ga", "N", "Ga", "N", "Ga", "N", "Ga", "N", "Ga", "N", "Ga", "N", "Ga", "N", "Ga", "N", "Ga", "N", "Ga", "N", "Ga", "N", "Ga", "N", "Ga", "N", "Ga", "N", "Ga", "N", "Ga", "N", "Ga", "Ga", "Ga", "Ga", "N", "N", "N", "N", "N", "N", "N", "Ga", "Ga", "Ga", "Ga", "N", "Ga", "Ga", "Ga", "N", "N", "N", "N", "Ga", "N", "N", "Ga", "Ga", "N", "N", "Ga", "Ga", "Ga", "Ga", "Ga", "N", "N", "N", "N", "N", "Ta", "Ta", "Ta", "Ta", "Ta", "Ta", "Ta", "Ta", "B", "B", "B", "B", "B", "B", "B", "B", "Ta", "Ta", "Ta", "Ta", "Ta", "Ta", "Ta", "Ta", "B", "B", "B", "B", "B", "B", "B", "B", "Ta", "Ta", "Ta", "Ta", "Ta", "Ta", "Ta", "Ta", "B", "B", "B", "B", "B", "B", "B", "B", "Ta", "Ta", "Ta", "Ta", "Ta", "Ta", "Ta", "Ta", "B", "B", "B", "B", "B", "B", "B", "B"], "cartesian_positions_angstrom": [[5.598, 7.296, -16.295], [2.412, 7.297, -16.295], [0.776, 2.101, -16.292], [3.965, 2.103, -16.291], [3.977, 9.63, -16.051], [0.788, 9.628, -16.046], [2.403, 4.435, -16.046], [5.591, 4.436, -16.046], [0.833, 5.918, -15.177], [4.021, 5.919, -15.179], [5.545, 0.722, -15.179], [2.357, 0.721, -15.178], [0.832, 7.638, -14.636], [4.02, 7.637, -14.638], [5.547, 2.44, -14.63], [2.357, 2.44, -14.63], [5.608, 9.092, -13.674], [3.958, 3.904, -13.673], [2.416, 9.094, -13.673], [0.771, 3.905, -13.675], [3.913, 1.052, -13.456], [0.724, 1.051, -13.456], [5.652, 6.248, -13.454], [2.468, 6.248, -13.453], [0.948, 5.72, -12.061], [4.136, 5.722, -12.059], [5.431, 0.526, -12.061], [2.24, 0.526, -12.06], [2.225, 2.686, -11.841], [5.418, 2.687, -11.842], [4.149, 7.88, -11.838], [0.96, 7.881, -11.838], [4.637, 5.194, -10.203], [1.448, 5.194, -10.204], [4.928, 10.39, -10.204], [1.74, 10.389, -10.204], [4.941, 3.252, -10.042], [1.752, 3.252, -10.04], [1.435, 8.446, -10.039], [4.623, 8.446, -10.04], [6.241, 5.836, -9.234], [3.053, 5.836, -9.235], [3.324, 0.642, -9.235], [0.135, 0.642, -9.234], [0.146, 2.59, -9.146], [6.23, 7.784, -9.145], [3.042, 7.783, -9.145], [3.334, 2.59, -9.146], [6.332, 5.195, -7.384], [3.144, 5.195, -7.384], [3.233, 10.389, -7.384], [0.044, 10.389, -7.384], [3.138, 8.436, -7.324], [0.05, 3.242, -7.324], [6.326, 8.436, -7.324], [3.239, 3.242, -7.324], [1.553, 5.835, -6.452], [4.742, 5.835, -6.452], [4.823, 0.641, -6.452], [1.635, 0.641, -6.452], [4.739, 7.791, -6.421], [4.826, 2.597, -6.422], [1.55, 7.791, -6.421], [1.638, 2.597, -6.422], [4.787, 0.002, -4.607], [4.776, 8.435, -4.589], [4.778, 5.196, -4.606], [4.79, 3.241, -4.59], [1.599, 0.002, -4.607], [1.587, 8.435, -4.59], [1.589, 5.196, -4.606], [1.601, 3.241, -4.59], [3.188, 7.792, -3.682], [3.188, 5.836, -3.682], [3.188, 2.599, -3.682], [3.188, 0.642, -3.682], [6.377, 7.792, -3.682], [6.377, 5.836, -3.682], [6.377, 2.599, -3.682], [6.377, 0.642, -3.682], [6.377, 0.002, -1.841], [6.377, 8.433, -1.841], [6.377, 5.196, -1.841], [6.377, 3.239, -1.841], [3.188, 0.002, -1.841], [3.188, 8.433, -1.841], [3.188, 5.196, -1.841], [3.188, 3.239, -1.841], [4.783, 7.792, -0.92], [4.783, 5.836, -0.92], [4.783, 2.599, -0.92], [4.783, 0.642, -0.92], [1.594, 7.792, -0.92], [1.594, 5.836, -0.92], [1.594, 2.599, -0.92], [1.594, 0.642, -0.92], [1.594, 0.002, 0.92], [1.594, 8.433, 0.92], [1.594, 5.196, 0.92], [1.594, 3.239, 0.92], [4.783, 0.002, 0.92], [4.783, 8.433, 0.92], [4.783, 5.196, 0.92], [4.783, 3.239, 0.92], [6.377, 7.792, 1.841], [6.377, 5.836, 1.841], [6.377, 2.599, 1.841], [6.377, 0.642, 1.841], [3.188, 7.792, 1.841], [3.188, 5.836, 1.841], [3.188, 2.599, 1.841], [3.188, 0.642, 1.841], [3.188, 0.002, 3.682], [3.188, 8.433, 3.682], [3.188, 5.196, 3.682], [3.188, 3.239, 3.682], [6.377, 0.002, 3.682], [6.377, 8.433, 3.682], [6.377, 5.196, 3.682], [6.377, 3.239, 3.682], [1.592, 7.799, 4.607], [1.594, 5.844, 4.57], [1.592, 2.596, 4.607], [1.587, 0.641, 4.602], [4.784, 7.799, 4.607], [4.783, 5.844, 4.57], [4.785, 2.596, 4.607], [4.79, 0.641, 4.602], [4.789, 5.201, 6.393], [1.589, 5.201, 6.393], [1.568, 10.397, 6.45], [4.81, 10.397, 6.45], [4.792, 3.242, 6.452], [1.585, 3.242, 6.452], [1.59, 8.443, 6.454], [4.787, 8.443, 6.454], [3.189, 0.661, 7.288], [3.189, 5.848, 7.262], [6.377, 5.861, 7.275], [3.189, 7.796, 7.364], [3.189, 2.607, 7.365], [6.377, 2.573, 7.393], [6.377, 7.823, 7.397], [6.377, 0.627, 7.442], [3.189, 10.413, 9.084], [3.189, 5.185, 9.067], [6.378, 5.169, 9.069], [3.189, 3.256, 9.215], [3.189, 8.456, 9.221], [0.001, 3.226, 9.242], [0.001, 8.473, 9.268], [6.377, 10.426, 9.396], [4.786, 5.846, 9.884], [1.593, 5.846, 9.884], [4.781, 7.796, 10.146], [1.597, 7.796, 10.145], [1.699, 0.685, 10.161], [4.679, 0.686, 10.163], [4.767, 2.625, 10.176], [1.612, 2.624, 10.176], [3.187, 0.29, 11.695], [4.804, 5.369, 11.705], [1.577, 5.368, 11.705], [4.808, 3.364, 12.057], [1.572, 3.365, 12.057], [4.813, 7.742, 12.086], [1.566, 7.744, 12.085], [0.001, 0.253, 12.982], [3.19, 6.868, 13.369], [6.379, 6.89, 13.386], [1.561, 1.71, 13.38], [4.818, 1.708, 13.38], [3.191, 4.077, 13.488], [0.002, 4.045, 13.506], [1.588, 9.245, 13.523], [4.792, 9.245, 13.524], [1.595, 5.507, 14.521], [4.785, 5.507, 14.521], [3.189, 0.319, 14.498], [0.001, 0.321, 14.571], [3.189, 2.054, 15.016], [1.606, 7.233, 15.049], [4.775, 7.233, 15.049], [0.0, 2.079, 15.1], [1.605, 3.529, 15.937], [4.771, 3.529, 15.937], [0.002, 8.715, 15.937], [3.19, 8.712, 15.935], [0.003, 5.858, 16.167], [3.192, 5.854, 16.173], [4.764, 0.662, 16.178], [1.614, 0.662, 16.178], [0.0, 2.149, 17.051], [3.189, 2.153, 17.062], [1.601, 7.335, 17.063], [4.781, 7.335, 17.062], [0.0, 3.858, 17.662], [3.188, 3.856, 17.669], [1.597, 9.048, 17.668], [4.784, 9.047, 17.668], [0.0, 0.134, 18.557], [3.189, 0.134, 18.566], [1.595, 5.327, 18.555], [4.782, 5.327, 18.555], [0.003, 7.663, 18.774], [3.191, 7.66, 18.778], [1.593, 2.461, 18.771], [4.784, 2.461, 18.771], [0.0, 3.937, 19.656], [3.189, 3.937, 19.663], [1.596, 9.131, 19.664], [4.785, 9.131, 19.664], [0.001, 5.651, 20.266], [3.189, 5.651, 20.268], [1.594, 0.457, 20.271], [4.784, 0.457, 20.271], [-0.003, 1.932, 21.159], [3.185, 1.931, 21.163], [1.598, 7.128, 21.158], [4.787, 7.128, 21.158], [0.003, 9.456, 21.382], [3.192, 9.454, 21.383], [1.595, 4.259, 21.379], [4.783, 4.26, 21.379], [0.004, 5.735, 22.267], [3.193, 5.735, 22.268], [1.593, 0.541, 22.268], [4.779, 0.54, 22.268], [0.009, 7.439, 22.863], [3.198, 7.438, 22.864], [1.586, 2.246, 22.866], [4.774, 2.246, 22.866]]}}, {"contact_face": "(010)", "contact_strains_percent": [5.6, 1.1], "area_angstrom2": 66.2, "formula": "B39Ga56N56Ta36", "electron_barrier_eV": 0.92, "hole_barrier_eV": 2.23, "interface_energy_J_per_m2": 2.2, "rough_electron_barriers_at_the_semiconductors_upper_and_lower_faces_from_the_field_in_its_middle_eV": [1.15, 0.69], "k_mesh": [4, 4, 1], "largest_force_eV_per_angstrom": 0.048, "relaxation_settled": true, "thickest_mixed_layer_angstrom": 0.0, "contact_atoms": 75, "contact_atoms_over_3.6_angstrom_from_the_semiconductors": 46, "structure_from_the_learned_potential": {"lattice_angstrom": [[6.377, 0.0, 0.0], [0.0, 10.388, 0.0], [-1.957, -3.963, 32.789]], "species": ["Ta", "Ta", "Ta", "Ta", "Ta", "Ta", "B", "B", "B", "B", "B", "B", "B", "B", "B", "B", "B", "B", "Ta", "Ta", "Ta", "Ta", "Ta", "Ta", "B", "B", "Ga", "Ga", "N", "N", "N", "N", "Ga", "Ga", "Ga", "Ga", "N", "N", "N", "N", "Ga", "Ga", "N", "N", "N", "N", "Ga", "Ga", "Ga", "Ga", "Ga", "N", "Ga", "N", "Ga", "N", "Ga", "N", "Ga", "N", "Ga", "N", "Ga", "N", "Ga", "N", "Ga", "N", "Ga", "N", "Ga", "N", "Ga", "N", "Ga", "N", "Ga", "N", "Ga", "N", "Ga", "N", "Ga", "N", "Ga", "N", "Ga", "N", "Ga", "N", "Ga", "N", "Ga", "N", "Ga", "N", "Ga", "N", "Ga", "N", "Ga", "N", "Ga", "N", "Ga", "N", "Ga", "N", "Ga", "N", "Ga", "N", "Ga", "N", "Ga", "Ga", "N", "N", "Ga", "Ga", "N", "N", "Ga", "N", "N", "Ga", "N", "N", "Ga", "Ga", "Ga", "Ga", "Ga", "N", "N", "Ga", "N", "N", "B", "Ta", "Ta", "Ta", "Ta", "Ta", "Ta", "B", "B", "B", "B", "B", "B", "B", "B", "B", "B", "B", "B", "Ta", "Ta", "Ta", "Ta", "Ta", "Ta", "Ta", "Ta", "Ta", "Ta", "Ta", "Ta", "B", "B", "B", "B", "B", "B", "B", "B", "B", "B", "B", "B", "Ta", "Ta", "Ta", "Ta", "Ta", "Ta"], "cartesian_positions_angstrom": [[3.186, 8.553, -13.466], [6.375, 8.553, -13.466], [3.186, 1.703, -13.344], [6.374, 1.703, -13.344], [6.373, 5.084, -13.288], [3.185, 5.084, -13.288], [1.592, 10.309, -12.807], [4.78, 10.309, -12.808], [1.59, 6.835, -12.71], [4.779, 6.835, -12.71], [4.777, 3.374, -12.457], [1.589, 3.374, -12.457], [3.187, 10.277, -11.842], [6.375, 10.277, -11.842], [3.186, 6.886, -11.747], [6.374, 6.886, -11.747], [3.182, 3.356, -11.537], [6.37, 3.356, -11.536], [4.782, 8.606, -11.058], [1.594, 8.606, -11.058], [4.783, 1.367, -10.762], [1.596, 1.366, -10.762], [4.781, 5.367, -10.646], [1.592, 5.368, -10.646], [6.379, 10.086, -10.106], [3.19, 10.086, -10.106], [3.194, 3.083, -9.232], [0.006, 3.081, -9.232], [6.377, 5.547, -9.194], [3.188, 5.546, -9.194], [3.188, 0.818, -9.191], [-0.001, 0.818, -9.19], [3.188, 7.604, -9.151], [6.376, 7.604, -9.151], [3.187, 10.393, -7.377], [6.376, 10.393, -7.377], [3.188, 8.412, -7.358], [6.377, 8.412, -7.358], [6.375, 3.243, -7.337], [3.187, 3.243, -7.337], [6.377, 5.196, -7.288], [3.188, 5.196, -7.288], [1.593, 0.622, -6.459], [4.782, 0.622, -6.459], [1.594, 5.85, -6.421], [4.783, 5.85, -6.421], [4.781, 2.57, -6.447], [1.593, 2.57, -6.447], [4.783, 7.806, -6.422], [1.594, 7.806, -6.422], [4.783, -0.0, -4.588], [4.782, 8.437, -4.596], [4.783, 5.19, -4.576], [4.782, 3.232, -4.618], [1.594, -0.0, -4.588], [1.594, 8.437, -4.596], [1.594, 5.19, -4.576], [1.594, 3.232, -4.618], [3.188, 7.792, -3.682], [3.188, 5.836, -3.682], [3.188, 2.599, -3.682], [3.188, 0.642, -3.682], [6.377, 7.792, -3.682], [6.377, 5.836, -3.682], [6.377, 2.599, -3.682], [6.377, 0.642, -3.682], [6.377, 0.002, -1.841], [6.377, 8.433, -1.841], [6.377, 5.196, -1.841], [6.377, 3.239, -1.841], [3.188, 0.002, -1.841], [3.188, 8.433, -1.841], [3.188, 5.196, -1.841], [3.188, 3.239, -1.841], [4.783, 7.792, -0.92], [4.783, 5.836, -0.92], [4.783, 2.599, -0.92], [4.783, 0.642, -0.92], [1.594, 7.792, -0.92], [1.594, 5.836, -0.92], [1.594, 2.599, -0.92], [1.594, 0.642, -0.92], [1.594, 0.002, 0.92], [1.594, 8.433, 0.92], [1.594, 5.196, 0.92], [1.594, 3.239, 0.92], [4.783, 0.002, 0.92], [4.783, 8.433, 0.92], [4.783, 5.196, 0.92], [4.783, 3.239, 0.92], [6.377, 7.792, 1.841], [6.377, 5.836, 1.841], [6.377, 2.599, 1.841], [6.377, 0.642, 1.841], [3.188, 7.792, 1.841], [3.188, 5.836, 1.841], [3.188, 2.599, 1.841], [3.188, 0.642, 1.841], [3.188, 0.002, 3.682], [3.188, 8.433, 3.682], [3.188, 5.196, 3.682], [3.188, 3.239, 3.682], [6.377, 0.002, 3.682], [6.377, 8.433, 3.682], [6.377, 5.196, 3.682], [6.377, 3.239, 3.682], [1.589, 7.778, 4.566], [1.586, 5.823, 4.61], [1.624, 2.613, 4.623], [1.588, 0.658, 4.592], [4.773, 7.779, 4.565], [4.774, 5.825, 4.606], [4.798, 2.612, 4.615], [4.774, 0.656, 4.59], [4.729, 10.406, 6.405], [1.552, 10.413, 6.41], [1.541, 8.47, 6.393], [4.713, 8.465, 6.393], [4.76, 5.171, 6.447], [1.572, 5.162, 6.451], [4.937, 3.221, 6.498], [1.788, 3.216, 6.52], [6.317, 7.835, 7.228], [6.33, 5.893, 7.287], [3.142, 5.895, 7.291], [3.126, 7.831, 7.267], [6.316, 0.576, 7.355], [3.138, 0.608, 7.374], [0.208, 2.542, 7.426], [3.441, 2.55, 7.548], [6.129, 10.179, 9.162], [2.881, 5.806, 9.198], [2.908, 10.232, 9.178], [6.103, 8.149, 9.168], [2.91, 8.202, 9.177], [6.093, 5.961, 9.216], [0.836, 2.82, 9.286], [4.477, 2.804, 9.37], [5.876, 2.829, 9.9], [1.295, 8.106, 10.673], [4.452, 8.107, 10.675], [1.21, 4.42, 10.8], [1.219, 1.275, 10.844], [4.394, 4.447, 10.843], [4.39, 1.246, 10.885], [2.842, 6.354, 11.613], [6.026, 6.336, 11.628], [6.023, 9.82, 11.663], [2.837, 9.804, 11.669], [5.971, 2.857, 11.741], [2.784, 2.862, 11.748], [1.24, 6.354, 12.538], [4.424, 6.362, 12.551], [1.238, 9.792, 12.584], [4.423, 9.782, 12.602], [1.205, 2.87, 12.684], [4.397, 2.869, 12.688], [6.029, 8.073, 13.298], [2.836, 8.071, 13.309], [2.815, 4.656, 13.313], [6.009, 4.652, 13.316], [6.009, 1.099, 13.352], [2.814, 1.099, 13.355], [4.412, 2.867, 15.146], [4.419, 9.795, 15.162], [4.419, 6.361, 15.123], [1.224, 2.867, 15.148], [1.23, 9.794, 15.161], [1.231, 6.362, 15.123], [2.82, 1.129, 15.875], [2.824, 8.089, 15.854], [2.821, 4.608, 15.823], [6.008, 1.128, 15.874], [6.013, 8.089, 15.852], [6.009, 4.608, 15.824], [4.416, 1.135, 16.922], [4.418, 8.082, 16.903], [4.416, 4.612, 16.854], [1.227, 1.134, 16.922], [1.229, 8.082, 16.903], [1.228, 4.613, 16.854], [2.823, 9.806, 17.653], [2.824, 6.355, 17.562], [2.823, 2.859, 17.587], [6.012, 9.807, 17.653], [6.013, 6.355, 17.562], [6.011, 2.859, 17.585]]}, "structure_relaxed_in_r2scan": {"lattice_angstrom": [[6.377, 0.0, 0.0], [0.0, 10.388, 0.0], [-1.972, -3.978, 32.855]], "species": ["Ta", "Ta", "Ta", "Ta", "Ta", "Ta", "B", "B", "B", "B", "B", "B", "B", "B", "B", "B", "B", "B", "Ta", "Ta", "Ta", "Ta", "Ta", "Ta", "B", "B", "Ga", "Ga", "N", "N", "N", "N", "Ga", "Ga", "Ga", "Ga", "N", "N", "N", "N", "Ga", "Ga", "N", "N", "N", "N", "Ga", "Ga", "Ga", "Ga", "Ga", "N", "Ga", "N", "Ga", "N", "Ga", "N", "Ga", "N", "Ga", "N", "Ga", "N", "Ga", "N", "Ga", "N", "Ga", "N", "Ga", "N", "Ga", "N", "Ga", "N", "Ga", "N", "Ga", "N", "Ga", "N", "Ga", "N", "Ga", "N", "Ga", "N", "Ga", "N", "Ga", "N", "Ga", "N", "Ga", "N", "Ga", "N", "Ga", "N", "Ga", "N", "Ga", "N", "Ga", "N", "Ga", "N", "Ga", "N", "Ga", "N", "Ga", "N", "Ga", "Ga", "N", "N", "Ga", "Ga", "N", "N", "Ga", "N", "N", "Ga", "N", "N", "Ga", "Ga", "Ga", "Ga", "Ga", "N", "N", "Ga", "N", "N", "B", "Ta", "Ta", "Ta", "Ta", "Ta", "Ta", "B", "B", "B", "B", "B", "B", "B", "B", "B", "B", "B", "B", "Ta", "Ta", "Ta", "Ta", "Ta", "Ta", "Ta", "Ta", "Ta", "Ta", "Ta", "Ta", "B", "B", "B", "B", "B", "B", "B", "B", "B", "B", "B", "B", "Ta", "Ta", "Ta", "Ta", "Ta", "Ta"], "cartesian_positions_angstrom": [[3.188, 8.525, -13.485], [6.376, 8.526, -13.485], [3.188, 1.69, -13.398], [6.376, 1.689, -13.4], [6.376, 5.111, -13.349], [3.187, 5.112, -13.349], [1.594, 10.318, -12.824], [4.782, 10.318, -12.823], [1.594, 6.835, -12.714], [4.782, 6.834, -12.711], [4.782, 3.358, -12.484], [1.594, 3.358, -12.485], [3.188, 10.279, -11.855], [6.376, 10.28, -11.855], [3.188, 6.871, -11.762], [6.377, 6.871, -11.762], [3.188, 3.406, -11.596], [6.376, 3.405, -11.596], [4.783, 8.599, -11.084], [1.593, 8.595, -11.084], [4.782, 1.387, -10.758], [1.593, 1.385, -10.757], [4.782, 5.299, -10.692], [1.594, 5.319, -10.689], [6.376, 10.069, -10.107], [3.187, 10.068, -10.107], [3.183, 3.094, -9.238], [0.006, 3.093, -9.238], [6.376, 5.51, -9.224], [3.188, 5.51, -9.224], [3.188, 0.809, -9.205], [-0.001, 0.809, -9.204], [3.193, 7.628, -9.147], [6.372, 7.627, -9.147], [3.188, 10.398, -7.386], [6.376, 10.397, -7.386], [3.188, 8.424, -7.332], [6.377, 8.424, -7.332], [6.377, 3.254, -7.31], [3.188, 3.254, -7.31], [6.376, 5.196, -7.304], [3.188, 5.196, -7.304], [1.594, 0.628, -6.459], [4.782, 0.628, -6.459], [1.594, 5.858, -6.429], [4.782, 5.858, -6.429], [4.782, 2.578, -6.449], [1.594, 2.578, -6.448], [4.782, 7.814, -6.42], [1.594, 7.814, -6.421], [4.783, 0.001, -4.599], [4.783, 8.438, -4.583], [4.783, 5.19, -4.591], [4.783, 3.233, -4.607], [1.594, 0.001, -4.599], [1.594, 8.438, -4.583], [1.594, 5.19, -4.591], [1.594, 3.233, -4.606], [3.188, 7.792, -3.682], [3.188, 5.836, -3.682], [3.188, 2.599, -3.682], [3.188, 0.642, -3.682], [6.377, 7.792, -3.682], [6.377, 5.836, -3.682], [6.377, 2.599, -3.682], [6.377, 0.642, -3.682], [6.377, 0.002, -1.841], [6.377, 8.433, -1.841], [6.377, 5.196, -1.841], [6.377, 3.239, -1.841], [3.188, 0.002, -1.841], [3.188, 8.433, -1.841], [3.188, 5.196, -1.841], [3.188, 3.239, -1.841], [4.783, 7.792, -0.92], [4.783, 5.836, -0.92], [4.783, 2.599, -0.92], [4.783, 0.642, -0.92], [1.594, 7.792, -0.92], [1.594, 5.836, -0.92], [1.594, 2.599, -0.92], [1.594, 0.642, -0.92], [1.594, 0.002, 0.92], [1.594, 8.433, 0.92], [1.594, 5.196, 0.92], [1.594, 3.239, 0.92], [4.783, 0.002, 0.92], [4.783, 8.433, 0.92], [4.783, 5.196, 0.92], [4.783, 3.239, 0.92], [6.377, 7.792, 1.841], [6.377, 5.836, 1.841], [6.377, 2.599, 1.841], [6.377, 0.642, 1.841], [3.188, 7.792, 1.841], [3.188, 5.836, 1.841], [3.188, 2.599, 1.841], [3.188, 0.642, 1.841], [3.188, 0.002, 3.682], [3.188, 8.433, 3.682], [3.188, 5.196, 3.682], [3.188, 3.239, 3.682], [6.377, 0.002, 3.682], [6.377, 8.433, 3.682], [6.377, 5.196, 3.682], [6.377, 3.239, 3.682], [1.589, 7.778, 4.582], [1.586, 5.825, 4.597], [1.624, 2.612, 4.632], [1.588, 0.656, 4.581], [4.772, 7.778, 4.581], [4.776, 5.827, 4.594], [4.798, 2.61, 4.622], [4.775, 0.655, 4.576], [4.739, 10.41, 6.406], [1.561, 10.416, 6.414], [1.542, 8.471, 6.403], [4.715, 8.466, 6.403], [4.769, 5.17, 6.444], [1.572, 5.164, 6.451], [4.948, 3.223, 6.479], [1.79, 3.22, 6.505], [6.317, 7.829, 7.246], [6.338, 5.894, 7.282], [3.153, 5.894, 7.265], [3.124, 7.827, 7.291], [6.326, 0.585, 7.337], [3.15, 0.614, 7.345], [0.218, 2.538, 7.421], [3.458, 2.548, 7.55], [6.11, 10.212, 9.169], [2.888, 5.739, 9.17], [2.905, 10.273, 9.174], [6.096, 8.148, 9.198], [2.898, 8.206, 9.207], [6.07, 5.941, 9.225], [0.814, 2.832, 9.278], [4.471, 2.798, 9.334], [5.852, 2.843, 9.846], [1.271, 8.112, 10.691], [4.432, 8.121, 10.691], [1.202, 4.443, 10.83], [1.204, 1.265, 10.869], [4.393, 4.473, 10.88], [4.393, 1.234, 10.912], [2.825, 6.362, 11.662], [6.012, 6.349, 11.672], [6.01, 9.805, 11.702], [2.821, 9.802, 11.707], [5.96, 2.865, 11.723], [2.783, 2.864, 11.744], [1.229, 6.345, 12.583], [4.411, 6.354, 12.597], [1.226, 9.798, 12.625], [4.409, 9.79, 12.642], [1.201, 2.871, 12.669], [4.39, 2.867, 12.683], [6.012, 8.076, 13.333], [2.824, 8.073, 13.338], [2.803, 4.631, 13.35], [5.996, 4.65, 13.349], [5.996, 1.099, 13.374], [2.801, 1.122, 13.38], [4.403, 2.87, 15.172], [4.406, 9.788, 15.192], [4.406, 6.354, 15.16], [1.208, 2.868, 15.173], [1.217, 9.787, 15.192], [1.218, 6.355, 15.159], [2.81, 1.131, 15.903], [2.812, 8.079, 15.879], [2.81, 4.604, 15.866], [5.997, 1.13, 15.896], [6.0, 8.079, 15.878], [5.997, 4.607, 15.857], [4.405, 1.131, 16.948], [4.403, 8.079, 16.936], [4.405, 4.611, 16.891], [1.216, 1.129, 16.947], [1.217, 8.079, 16.936], [1.216, 4.612, 16.89], [2.81, 9.803, 17.678], [2.81, 6.361, 17.609], [2.809, 2.865, 17.615], [5.999, 9.797, 17.676], [5.999, 6.363, 17.607], [5.998, 2.862, 17.616]]}}], "notes_on_the_results": {"notes": ["the search could add or remove atoms at the chemical potentials given, as if from a reservoir, and the interface energy includes what that gained; had the two crystals been their only source, with pure elements left over, the same cells would give 2.66 J/m², or less if those elements reacted in turn"]}, "run_times": ["structure search with the learned potential PET-MAD, 2 runs (187 to 232 atoms): 767 to 870 s each on 16 vCPUs (Intel Xeon).", "r²SCAN relaxation in our DFT code, 2 runs (187 to 232 atoms): 271 to 454 s each on 16 vCPUs (AMD EPYC, Intel Xeon).", "r²SCAN single point in our DFT code (232 atoms): 321 s on 60 vCPUs (AMD EPYC).", "r²SCAN single point in our DFT code (187 atoms): 221 s on 16 vCPUs (Intel Xeon)."]}